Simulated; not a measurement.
{"formula": "Ni2PdNpO8", "space_group": "Cmmm", "property": "orbital make-up of the electronic states", "method": {"name": "r²SCAN+U (U = 2.4 eV on Ni and 1 eV on Np), with Löwdin's projections of the states", "program": "dft", "known_error": "We haven't tested it with a U on an f shell, and without a U another choice of orbitals often changes a share by 10 to 60% of itself, and typically moves a centre by 0.1 eV, or by 0.3 for an early metal's d and 0.7 for a metal's p."}, "notes": ["The DFT code projects the states on free atoms' orbitals, made orthogonal by Löwdin's method, and our own script averages over energy, so counts and shares are approximate.", "A shell's centre is the mean energy of the middle 80% of its filled states, over all its element's atoms, and its marks are the means around their 10% and 90% points. Its count includes its share of the bonds, so a formally empty shell has one too.", "What a shell has below the lowest energy that is counted, as in the 2s bands of N, O and F, is left out, so its count can be short.", "Energies are from the Fermi level, and states are counted down to −12 eV. A shell may have gaps between its marks, so its centre is a mean and needn't be a level. Weight in a distant band can pull a mark far out, and the centre too.", "The U lowers the filled states of the shell that it acts on and raises the empty ones, so these figures depend on its size.", "In reality the 5f states of Np are much changed by spin–orbit coupling and by correlation, which are left out, so their figures are only a rough guide.", "Densities of states are of both spins, and are converged to about 5%, except beside narrow peaks and in dips. Those at the Fermi level are averaged over about 0.1 eV, so beside a steep edge they take in its tail.", "The rest of the states lies in shells that aren't named, such as most elements' outer s, or in no orbital, as between the atoms. Most metals' empty p shells aren't projected on, so their neighbours' counts and shares take in part of that weight.", "The d shell of Np is wide enough to take in part of the neighbours' states, so its weight in the filled states and at the Fermi level can be too high.", "The remaining notes are on the crystal's structure and ground state.", "The ground state's moments on neptunium are the spins alone, without the orbital moments that spin–orbit coupling brings. The real moments on neptunium, and their order, may be quite different, or they may vanish.", "r²SCAN+U can choose the wrong magnetic order, or give one to a crystal that really has none."], "caution": "The crystal's structure or ground state is in some doubt; see the notes after the results.", "structure": {"cell": {"a": 6.425, "b": 6.699, "c": 6.182}, "sites": [["Ni", "4k", 0, 0, 0.2415], ["Pd", "2b", 0.5, 0, 0], ["Np", "2c", 0.5, 0, 0.5], ["O", "4g", 0.1972, 0, 0], ["O", "4h", 0.1873, 0, 0.5], ["O", "8n", 0, 0.3016, 0.2424]], "relaxed_in": "r²SCAN+U (U = 2.4 eV on Ni and 1 eV on Np)", "starting_structure": "a calculated one from the Alexandria database"}, "values": {"filled_shells": {"Ni 3d": {"electrons_per_atom": 8.1, "centre_eV": -3.2, "lower_mark_eV": -5.7, "upper_mark_eV": -1.2}, "Pd 4d": {"electrons_per_atom": 7.7, "centre_eV": -4.56, "lower_mark_eV": -6.6, "upper_mark_eV": -1.3}, "Np 6d": {"electrons_per_atom": 1.6, "centre_eV": -4.22, "lower_mark_eV": -6.3, "upper_mark_eV": -1.8}, "Np 5f": {"electrons_per_atom": 3.6, "centre_eV": -1.78, "lower_mark_eV": -4.2, "upper_mark_eV": -0.6}, "O 2p": {"electrons_per_atom": 4.7, "centre_eV": -3.14, "lower_mark_eV": -6.0, "upper_mark_eV": -0.8}}, "states_at_the_fermi_level_per_eV_per_atom": 0.16, "mean_states_per_eV_per_atom_in_ranges_from_the_fermi_level": {"−1.5 to 0 eV": 0.78, "−0.3 to 0 eV": 0.26, "0 to 0.3 eV": 0.23, "0 to 1.5 eV": 0.12}, "shares_at_the_fermi_level_percent": {"O 2p": 65, "Ni 3d": 18, "Np 5f": 7, "Pd 4d": 5, "the rest": 5}, "states_at_the_fermi_level_per_eV_per_atom_of_its_element": {"Ni 3d": 0.17, "Pd 4d": 0.088, "Np 6d": 0.008, "Np 5f": 0.13, "O 2p": 0.15}}, "ground_state": {"method": "r²SCAN+U", "program": "dft", "energy_above_hull_meV_per_atom": 96, "magnetic_order": "ferromagnetic"}, "notes_on_the_results": {"notes": ["Within 1.5 eV of the Fermi level the density of states, per eV and atom and averaged over about 0.1 eV, is highest (1.15) at −0.85 eV. Unaveraged, it is under 0.002, as in a gap or a very light band, from about +0.73 to +1.33 eV.", "The remaining notes are on the crystal's structure and ground state.", "The electrons with a U may settle in several states, and this is the lowest that a search found in this cell.", "The crystal comes out as a metal with its U, which suits insulators: a U favours moments, and an order of charges or orbitals that would open a gap can be missed."]}, "run_times": {"this_property": ["r²SCAN+U single point with density of states (12 atoms, 384 k-points, 2,156-point k-mesh for the density of states, spin-polarised): 51 s on 16 vCPUs (AMD EPYC)."]}}